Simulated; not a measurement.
{"material": "Bi(0001) on Si-ended W₅Si₃(110) (W₅Si₃ structure)", "family": "metal films on silicides and a germanide", "design": {"metal": "Bi(0001)", "substrate": "W5Si3(110):Si"}, "interface": "Bi(0001) on Si-ended W₅Si₃(110) (W₅Si₃ structure)", "metal_structure": "α-arsenic", "model": "A clean film on a clean face, at 0 K. It is strained to a common cell with at least six of its atoms to a layer, and never to a smaller one or a multiple of that, even where the two lattices match, so it usually meets the face at many different sites. The work of adhesion is the work to part them, or twice the metal's surface energy if that is less. The contact angle follows from it by the Young–Dupré equation.", "method": "r²SCAN+rVV10 with PAW at 450 eV, in the DFT code. The learned potential PET-MAD searched for the face's reconstruction and the film's placing, and DFT relaxed the lowest that it found, with the ceramic's lower half held and the film's outer layers rigid. There is no dipole correction. Each material's crystal and surface energy, and an insulator's band edges, were calculated once beforehand, and aren't among this design's timed runs.", "check_against_measurements": {"summary": "No measurement of wetting was found for these crystals, so the values are unchecked. On insulating oxides and halides, the same method's changes were 0.73 J/m² off, against 0.84 for predicting none.", "properties": {}}, "known_limit": "The work to part is the strained film's, while the metal's surface energy is the unstrained one. The contact angle, the cap on the work of adhesion and any interface energy therefore mix the two, and may be biased where the strain changes the film's area by over 5%, as it does in this cell. The size of that bias wasn't calculated.", "warnings": ["This face's ending names its highest atoms, or an ionic crystal's highest cation, which needn't make up its whole outer plane.", "To fit the cell, the film is strained by over 7% in one direction, far more than a thick film would hold. The work to part is that strained film's, while the metal's surface energy, which sets the contact angle and caps the work of adhesion, is the unstrained one.", "There is no spin–orbit coupling, which weakens the bonds of metallic bismuth, and lowers the conduction edge of a compound of lead or bismuth."], "caution": "Some of these results are doubtful; see the notes after them.", "work_of_adhesion_J_per_m2": 0.62, "work_to_part_J_per_m2": 0.89, "work_to_part_before_sides_relax_J_per_m2": 1.41, "work_to_part_by_PET_MAD_J_per_m2": 0.3, "given_back_as_sides_relax_J_per_m2": {"film": 0.48, "ceramic": 0.04}, "contact_angle_degrees": 0, "metal_surface_energy_J_per_m2": 0.31, "ceramic_surface_energy_mean_of_both_faces_J_per_m2": 2.75, "first_layer_above_highest_ceramic_atom_angstrom": 1.92, "first_layer_to_nearest_ceramic_atom": {"Bi–W": {"least_angstrom": 2.84, "mean_angstrom": 3.65, "film_atoms": 8, "film_atoms_near_the_least": 4, "near_means_within_angstrom": 0.35}, "Bi–Si": {"least_angstrom": 2.77, "mean_angstrom": 3.05, "film_atoms": 8, "film_atoms_near_the_least": 5, "near_means_within_angstrom": 0.35}}, "in_the_top_angstrom_of_a_cell_of_the_bare_face": "3 Si", "area_angstrom2": 133.9, "film_principal_strains": [0.027, -0.0793], "angle_as_laid_between_film_shortest_in_plane_bond_and_face_shortest_repeat_degrees": 21.5, "k_mesh": [4, 2, 1], "crystals": ["W₅Si₃ is indexed in I4/mcm, with a = 9.601 Å, c = 4.930 Å, as DFT relaxed it. It started from the Materials Project's entry mp-31219, which PET-MAD relaxed first.", "Bi is indexed in R-3m, with a = 4.521 Å, c = 12.034 Å, as DFT relaxed it. It started from the Crystallography Open Database's entry 9009658, which PET-MAD relaxed first."], "structure_relaxed_by_PET_MAD": {"cell_angstrom": [[-5.54, 4.634, 0.0], [-12.271, -13.903, 0.0], [0.0, 0.0, 36.074]], "elements": ["W", "W", "W", "W", "W", "W", "W", "W", "Si", "Si", "Si", "Si", "W", "W", "W", "W", "W", "W", "W", "W", "Si", "Si", "Si", "Si", "Si", "Si", "Si", "Si", "W", "W", "W", "W", "W", "W", "W", "W", "W", "W", "W", "W", "W", "W", "W", "W", "Si", "Si", "Si", "Si", "W", "W", "W", "W", "W", "W", "W", "W", "Si", "Si", "Si", "Si", "Si", "Si", "Si", "Si", "W", "W", "W", "W", "W", "W", "W", "W", "Si", "Si", "Si", "Si", "W", "W", "W", "W", "W", "W", "W", "W", "Si", "Si", "Si", "Si", "Si", "Si", "Si", "Si", "W", "W", "W", "W", "W", "W", "W", "W", "W", "W", "W", "W", "W", "W", "W", "W", "Si", "Si", "Si", "Si", "W", "W", "W", "W", "W", "W", "W", "W", "Si", "Si", "Si", "Si", "Si", "Si", "Si", "Si", "Bi", "Bi", "Bi", "Bi", "Bi", "Bi", "Bi", "Bi", "Bi", "Bi", "Bi", "Bi", "Bi", "Bi", "Bi", "Bi", "Bi", "Bi", "Bi", "Bi", "Bi", "Bi", "Bi", "Bi", "Bi", "Bi", "Bi", "Bi", "Bi", "Bi", "Bi", "Bi", "Bi", "Bi", "Bi", "Bi", "Bi", "Bi", "Bi", "Bi", "Bi", "Bi", "Bi", "Bi", "Bi", "Bi", "Bi", "Bi"], "positions_angstrom": [[-14.151, -5.353, 5.769], [-6.928, -5.353, 5.769], [-15.834, -9.987, 5.769], [-5.246, -0.719, 5.769], [-11.727, -6.233, 5.77], [-10.044, -1.599, 5.77], [-13.41, -10.868, 5.77], [-2.821, -1.599, 5.77], [-13.779, -8.111, 5.5], [-12.096, -3.477, 5.5], [-3.191, 1.157, 5.5], [-4.874, -3.477, 5.5], [-11.512, -8.934, 6.568], [-9.829, -4.3, 6.568], [-0.924, 0.335, 6.568], [-8.146, 0.335, 6.568], [-16.044, -7.289, 6.569], [-8.822, -7.289, 6.569], [-5.456, 1.98, 6.569], [-7.139, -2.654, 6.569], [-9.559, -9.644, 7.984], [-7.876, -5.01, 7.984], [-16.781, -9.644, 7.984], [-6.193, -0.375, 7.984], [-10.774, -6.577, 7.984], [-9.092, -1.943, 7.984], [-12.457, -11.211, 7.984], [-1.869, -1.943, 7.984], [-13.359, -6.959, 7.965], [-11.676, -2.325, 7.965], [-2.771, 2.309, 7.965], [-4.454, -2.325, 7.965], [-14.196, -9.26, 7.967], [-12.513, -4.625, 7.967], [-3.608, 0.009, 7.967], [-5.29, -4.625, 7.967], [-16.016, -7.298, 9.3], [-8.794, -7.298, 9.3], [-5.428, 1.971, 9.3], [-7.111, -2.663, 9.3], [-11.54, -8.922, 9.299], [-9.858, -4.288, 9.299], [-0.952, 0.346, 9.299], [-8.175, 0.346, 9.299], [-13.778, -8.109, 10.248], [-12.095, -3.475, 10.248], [-3.19, 1.16, 10.248], [-4.873, -3.475, 10.248], [-11.65, -6.26, 10.334], [-9.967, -1.626, 10.334], [-13.333, -10.895, 10.334], [-2.744, -1.626, 10.334], [-14.224, -5.326, 10.335], [-7.002, -5.326, 10.335], [-15.907, -9.96, 10.335], [-5.319, -0.691, 10.335], [-9.326, -5.793, 11.352], [-7.643, -1.159, 11.352], [-11.009, -10.427, 11.352], [-5.96, 3.476, 11.352], [-10.168, -8.11, 11.352], [-8.485, -3.476, 11.352], [-11.85, -12.744, 11.352], [-6.802, 1.159, 11.352], [-15.067, -7.642, 12.369], [-7.846, -7.642, 12.37], [-4.481, 1.626, 12.368], [-6.167, -3.007, 12.366], [-12.483, -8.58, 12.371], [-10.803, -3.943, 12.371], [-1.897, 0.69, 12.37], [-3.581, -3.945, 12.368], [-12.94, -5.799, 12.456], [-5.717, -5.8, 12.458], [-14.623, -10.438, 12.454], [-4.028, -1.149, 12.454], [-10.685, -6.611, 13.396], [-9.0, -1.974, 13.399], [-12.368, -11.246, 13.399], [-1.777, -1.972, 13.397], [-9.655, -9.612, 13.397], [-7.968, -4.976, 13.401], [-16.87, -9.61, 13.395], [-6.28, -0.337, 13.403], [-15.936, -7.338, 14.771], [-8.714, -7.331, 14.774], [-5.338, 1.948, 14.787], [-7.02, -2.699, 14.784], [-11.632, -8.896, 14.793], [-9.947, -4.266, 14.778], [-1.03, 0.37, 14.784], [-8.253, 0.387, 14.768], [-14.196, -9.272, 14.714], [-12.517, -4.64, 14.72], [-3.611, 0.002, 14.732], [-5.295, -4.632, 14.722], [-13.349, -6.955, 14.731], [-6.135, -6.95, 14.738], [-15.038, -11.586, 14.728], [-4.459, -2.31, 14.709], [-9.591, -9.638, 16.122], [-7.922, -4.999, 16.14], [-16.816, -9.624, 16.17], [-6.236, -0.35, 16.146], [-10.734, -6.591, 16.15], [-9.052, -1.957, 16.13], [-12.414, -11.234, 16.148], [-1.833, -1.962, 16.152], [-12.927, -5.801, 17.148], [-5.71, -5.746, 17.128], [-14.607, -10.418, 17.115], [-4.04, -1.182, 17.112], [-12.5, -8.598, 17.166], [-10.849, -3.945, 17.11], [-1.882, 0.68, 17.155], [-3.617, -3.912, 17.076], [-15.018, -7.664, 17.075], [-7.832, -7.656, 17.1], [-4.473, 1.641, 17.168], [-6.144, -2.987, 17.155], [-10.134, -8.139, 18.168], [-8.518, -3.484, 18.157], [-11.81, -12.738, 18.224], [-6.787, 1.164, 18.211], [-9.335, -5.799, 18.199], [-7.708, -1.122, 18.149], [-10.934, -10.472, 18.186], [-5.96, 3.49, 18.215], [-18.323, -4.608, 20.298], [-17.216, -9.201, 20.857], [-21.063, -8.167, 19.745], [-20.347, -12.537, 20.634], [-24.062, -12.062, 20.241], [-23.387, -16.31, 20.053], [-27.519, -15.365, 20.996], [-14.159, -5.559, 20.474], [-14.759, -7.933, 22.285], [-19.143, -7.099, 21.866], [-17.989, -11.978, 22.476], [-22.128, -10.056, 21.882], [-20.881, -15.402, 21.639], [-24.826, -14.484, 22.131], [-24.13, -18.306, 22.257], [-16.052, -4.096, 22.293], [-12.771, -6.928, 24.95], [-17.075, -6.349, 24.95], [-15.839, -10.404, 24.95], [-20.143, -9.825, 24.95], [-18.907, -13.88, 24.95], [-23.21, -13.301, 24.95], [-21.974, -17.356, 24.95], [-26.278, -16.776, 24.95], [-18.921, -4.804, 26.562], [-17.686, -8.86, 26.562], [-21.989, -8.28, 26.562], [-20.753, -12.335, 26.562], [-25.057, -11.756, 26.562], [-23.821, -15.811, 26.562], [-28.125, -15.232, 26.562], [-14.618, -5.384, 26.562], [-15.228, -7.894, 28.961], [-19.532, -7.315, 28.961], [-18.296, -11.37, 28.961], [-22.6, -10.79, 28.961], [-21.364, -14.846, 28.961], [-25.668, -14.266, 28.961], [-24.432, -18.321, 28.961], [-16.464, -3.839, 28.961], [-12.771, -6.928, 30.574], [-17.075, -6.349, 30.574], [-15.839, -10.404, 30.574], [-20.143, -9.825, 30.574], [-18.907, -13.88, 30.574], [-23.21, -13.301, 30.574], [-21.974, -17.356, 30.574], [-26.278, -16.776, 30.574]]}, "structure_relaxed_by_DFT": {"cell_angstrom": [[-5.54, 4.634, 0.0], [-12.271, -13.903, 0.0], [0.0, 0.0, 36.074]], "elements": ["W", "W", "W", "W", "W", "W", "W", "W", "Si", "Si", "Si", "Si", "W", "W", "W", "W", "W", "W", "W", "W", "Si", "Si", "Si", "Si", "Si", "Si", "Si", "Si", "W", "W", "W", "W", "W", "W", "W", "W", "W", "W", "W", "W", "W", "W", "W", "W", "Si", "Si", "Si", "Si", "W", "W", "W", "W", "W", "W", "W", "W", "Si", "Si", "Si", "Si", "Si", "Si", "Si", "Si", "W", "W", "W", "W", "W", "W", "W", "W", "Si", "Si", "Si", "Si", "W", "W", "W", "W", "W", "W", "W", "W", "Si", "Si", "Si", "Si", "Si", "Si", "Si", "Si", "W", "W", "W", "W", "W", "W", "W", "W", "W", "W", "W", "W", "W", "W", "W", "W", "Si", "Si", "Si", "Si", "W", "W", "W", "W", "W", "W", "W", "W", "Si", "Si", "Si", "Si", "Si", "Si", "Si", "Si", "Bi", "Bi", "Bi", "Bi", "Bi", "Bi", "Bi", "Bi", "Bi", "Bi", "Bi", "Bi", "Bi", "Bi", "Bi", "Bi", "Bi", "Bi", "Bi", "Bi", "Bi", "Bi", "Bi", "Bi", "Bi", "Bi", "Bi", "Bi", "Bi", "Bi", "Bi", "Bi", "Bi", "Bi", "Bi", "Bi", "Bi", "Bi", "Bi", "Bi", "Bi", "Bi", "Bi", "Bi", "Bi", "Bi", "Bi", "Bi"], "positions_angstrom": [[-14.151, -5.353, 5.769], [-6.928, -5.353, 5.769], [-15.834, -9.987, 5.769], [-5.246, -0.719, 5.769], [-11.727, -6.233, 5.77], [-10.044, -1.599, 5.77], [-13.41, -10.868, 5.77], [-2.821, -1.599, 5.77], [-13.779, -8.111, 5.5], [-12.096, -3.477, 5.5], [-3.191, 1.157, 5.5], [-4.874, -3.477, 5.5], [-11.512, -8.934, 6.568], [-9.829, -4.3, 6.568], [-0.924, 0.335, 6.568], [-8.146, 0.335, 6.568], [-16.044, -7.289, 6.569], [-8.822, -7.289, 6.569], [-5.456, 1.98, 6.569], [-7.139, -2.654, 6.569], [-9.559, -9.644, 7.984], [-7.876, -5.01, 7.984], [-16.781, -9.644, 7.984], [-6.193, -0.375, 7.984], [-10.774, -6.577, 7.984], [-9.092, -1.943, 7.984], [-12.457, -11.211, 7.984], [-1.869, -1.943, 7.984], [-13.359, -6.959, 7.965], [-11.676, -2.325, 7.965], [-2.771, 2.309, 7.965], [-4.454, -2.325, 7.965], [-14.196, -9.26, 7.967], [-12.513, -4.625, 7.967], [-3.608, 0.009, 7.967], [-5.29, -4.625, 7.967], [-16.016, -7.298, 9.3], [-8.794, -7.298, 9.3], [-5.428, 1.971, 9.3], [-7.111, -2.663, 9.3], [-11.54, -8.922, 9.299], [-9.858, -4.288, 9.299], [-0.952, 0.346, 9.299], [-8.175, 0.346, 9.299], [-13.778, -8.109, 10.248], [-12.095, -3.475, 10.248], [-3.19, 1.16, 10.248], [-4.873, -3.475, 10.248], [-11.65, -6.26, 10.334], [-9.967, -1.626, 10.334], [-13.333, -10.895, 10.334], [-2.744, -1.626, 10.334], [-14.224, -5.326, 10.335], [-7.002, -5.326, 10.335], [-15.907, -9.96, 10.335], [-5.319, -0.691, 10.335], [-9.326, -5.793, 11.352], [-7.643, -1.159, 11.352], [-11.009, -10.427, 11.352], [-5.96, 3.476, 11.352], [-10.168, -8.11, 11.352], [-8.485, -3.476, 11.352], [-11.85, -12.744, 11.352], [-6.802, 1.159, 11.352], [-15.063, -7.646, 12.359], [-7.843, -7.642, 12.36], [-4.476, 1.622, 12.363], [-6.159, -3.006, 12.35], [-12.493, -8.578, 12.351], [-10.813, -3.943, 12.36], [-1.909, 0.69, 12.359], [-3.588, -3.936, 12.362], [-12.94, -5.795, 12.46], [-5.722, -5.806, 12.462], [-14.627, -10.437, 12.462], [-4.03, -1.154, 12.468], [-10.691, -6.61, 13.379], [-9.005, -1.972, 13.377], [-12.38, -11.247, 13.377], [-1.78, -1.979, 13.392], [-9.654, -9.61, 13.373], [-7.967, -4.973, 13.388], [-16.876, -9.617, 13.385], [-6.279, -0.335, 13.397], [-15.948, -7.335, 14.726], [-8.72, -7.331, 14.745], [-5.343, 1.942, 14.766], [-7.028, -2.684, 14.735], [-11.644, -8.891, 14.742], [-9.947, -4.251, 14.747], [-1.042, 0.362, 14.75], [-8.255, 0.373, 14.752], [-14.208, -9.274, 14.725], [-12.528, -4.641, 14.727], [-3.608, -0.004, 14.745], [-5.297, -4.633, 14.711], [-13.365, -6.946, 14.73], [-6.144, -6.95, 14.746], [-15.039, -11.585, 14.741], [-4.454, -2.313, 14.733], [-9.621, -9.618, 16.086], [-7.938, -4.998, 16.123], [-16.837, -9.639, 16.133], [-6.231, -0.335, 16.152], [-10.746, -6.6, 16.11], [-9.04, -1.96, 16.126], [-12.404, -11.22, 16.106], [-1.827, -1.975, 16.154], [-12.948, -5.806, 17.116], [-5.696, -5.728, 17.062], [-14.608, -10.403, 17.1], [-4.036, -1.167, 17.093], [-12.504, -8.587, 17.107], [-10.838, -3.948, 17.07], [-1.856, 0.684, 17.102], [-3.581, -3.956, 17.082], [-15.028, -7.665, 17.01], [-7.881, -7.654, 17.091], [-4.496, 1.638, 17.134], [-6.211, -2.995, 17.068], [-10.174, -8.137, 18.156], [-8.546, -3.46, 18.193], [-11.803, -12.718, 18.14], [-6.827, 1.191, 18.267], [-9.389, -5.798, 18.177], [-7.656, -1.176, 18.212], [-10.917, -10.472, 18.157], [-5.959, 3.484, 18.209], [-18.285, -4.593, 20.176], [-16.993, -9.068, 20.707], [-20.961, -8.187, 19.658], [-19.644, -12.7, 21.013], [-22.782, -12.7, 19.585], [-24.081, -16.465, 19.48], [-27.331, -15.146, 20.946], [-14.055, -5.513, 20.229], [-14.618, -7.794, 22.166], [-18.97, -7.118, 21.861], [-17.092, -11.788, 22.228], [-21.754, -10.497, 21.473], [-20.893, -15.992, 20.682], [-24.716, -13.683, 21.822], [-24.114, -18.26, 22.078], [-15.925, -3.937, 22.03], [-12.391, -6.679, 24.565], [-16.695, -6.1, 24.565], [-15.459, -10.155, 24.565], [-19.763, -9.576, 24.565], [-18.527, -13.63, 24.565], [-22.83, -13.051, 24.565], [-21.594, -17.106, 24.565], [-25.898, -16.527, 24.565], [-18.541, -4.555, 26.178], [-17.306, -8.61, 26.178], [-21.609, -8.031, 26.178], [-20.373, -12.086, 26.178], [-24.677, -11.506, 26.178], [-23.441, -15.562, 26.178], [-27.745, -14.982, 26.178], [-14.238, -5.134, 26.178], [-14.848, -7.644, 28.576], [-19.152, -7.065, 28.576], [-17.916, -11.12, 28.576], [-22.22, -10.541, 28.576], [-20.984, -14.596, 28.576], [-25.288, -14.017, 28.576], [-24.052, -18.072, 28.576], [-16.084, -3.589, 28.576], [-12.391, -6.679, 30.189], [-16.695, -6.1, 30.189], [-15.459, -10.155, 30.189], [-19.763, -9.576, 30.189], [-18.527, -13.63, 30.189], [-22.83, -13.051, 30.189], [-21.594, -17.106, 30.189], [-25.898, -16.527, 30.189]]}, "work_of_adhesion_is_capped": "The calculated work to part is larger than the metal's own work of cohesion, so the work of adhesion is the latter. The work to part is the interface's, and a margin of under about 0.1 J/m² doesn't settle which would break first.", "notes_on_the_results": {"warnings": ["The first layer's atoms have moved sideways against one another by 0.8 Å in rms, so that layer has turned or rearranged under the rest of the film, and the results are for that structure. In PET-MAD this placing takes 0.30 J/m² to part, against a median of 0.40 for all 16."]}, "run_times": ["search of a film's placings with PET-MAD (176 atoms): 313 s on 16 vCPUs (AMD EPYC).", "r²SCAN+rVV10 relaxation of a slab (176 atoms): 3,050 s on 60 vCPUs (Intel Xeon).", "r²SCAN+rVV10 relaxation of a slab, 5 runs (48 to 128 atoms): 52 to 1,077 s each on 16 vCPUs (AMD EPYC, Intel Xeon)."]}